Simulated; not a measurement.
{"series": "Ions by the loss of X from GaEtX2, in the gas", "what_changes": "the ligand X", "about": "These values are gathered from the members' own records, and the series may have further members that aren't given here. A pair of members is compared in the methods that have both. The methods disagree on it if two put it in opposite orders, each by more than any stated margin, and it's otherwise too close to tell if one is within that margin. Signs are counted likewise. A percentage is null where the mean size is within the margin. Agreement between methods doesn't show that they're right.", "quantities": [{"quantity": "the threshold at 0 K of dissociative attachment, with the electron on what is lost, in eV", "methods_and_checks": ["A threshold is the least energy that an electron has to bring for the parts at rest, with no barrier or resonance calculated, and a negative one means that the step gives out energy. Single points in PySCF, in a triple-zeta basis with diffuse functions (quadruple zeta for CCSD(T)), on ωB97X-D3(BJ) structures, with a shared spin–orbit shift and, unless the value is vertical, zero-point energy. A member may never have been made. Each ion has the lowest form that any start reached. Other isomers weren't searched for, and may lie lower. Thresholds of attachment aren't checked against measurements."], "members": [{"member": "e⁻ + GaH2Et → GaHEt + H⁻ (X = H)", "ωB97M-V": 2.64, "PBE0-D3(BJ)": 2.68, "r²SCAN-D4": 2.62, "B2GP-PLYP-D3(BJ)": 2.83, "CCSD(T)": 2.71}, {"member": "e⁻ + GaMe2Et → GaMeEt + CH3⁻ (X = Me)", "ωB97M-V": 3.16, "PBE0-D3(BJ)": 3.18, "r²SCAN-D4": 3.09, "B2GP-PLYP-D3(BJ)": 3.2, "CCSD(T)": 3.2}, {"member": "e⁻ + GaEtCl2 → GaEtCl + Cl⁻ (X = Cl)", "ωB97M-V": 0.77, "PBE0-D3(BJ)": 0.78, "r²SCAN-D4": 0.75, "B2GP-PLYP-D3(BJ)": 0.83, "CCSD(T)": 0.87}], "agreement": {"margin": 0.05, "all methods": {"on_each_member's_sign": {"agree": 3, "disagree": 0}, "on_each_pair's_order": {"agree": 3, "disagree": 0}}, "PBE0-D3(BJ) against ωB97M-V": {"on_each_member's_sign": {"agree": 3, "disagree": 0}, "on_each_pair's_order": {"agree": 3, "disagree": 0}, "mean_difference": 0.0233, "mean_absolute_difference_as_percent_of_the_mean_size": 1.1, "mean_absolute_difference_in_changes_between_members_as_percent_of_their_mean_size": 1.3}, "r²SCAN-D4 against ωB97M-V": {"on_each_member's_sign": {"agree": 3, "disagree": 0}, "on_each_pair's_order": {"agree": 3, "disagree": 0}, "mean_difference": -0.0367, "mean_absolute_difference_as_percent_of_the_mean_size": 1.7, "mean_absolute_difference_in_changes_between_members_as_percent_of_their_mean_size": 2.1}, "B2GP-PLYP-D3(BJ) against ωB97M-V": {"on_each_member's_sign": {"agree": 3, "disagree": 0}, "on_each_pair's_order": {"agree": 3, "disagree": 0}, "mean_difference": 0.0967, "mean_absolute_difference_as_percent_of_the_mean_size": 4.4, "mean_absolute_difference_in_changes_between_members_as_percent_of_their_mean_size": 6.3}, "CCSD(T) against ωB97M-V": {"on_each_member's_sign": {"agree": 3, "disagree": 0}, "on_each_pair's_order": {"agree": 3, "disagree": 0}, "mean_difference": 0.07, "mean_absolute_difference_as_percent_of_the_mean_size": 3.2, "mean_absolute_difference_in_changes_between_members_as_percent_of_their_mean_size": 2.5}}}, {"quantity": "the threshold at 0 K of dissociative ionisation, in eV", "methods_and_checks": ["A threshold is the least energy that an electron has to bring for the parts at rest, with no barrier or resonance calculated, and a negative one means that the step gives out energy. Single points in PySCF, in a triple-zeta basis with diffuse functions (quadruple zeta for CCSD(T)), on ωB97X-D3(BJ) structures, with a shared spin–orbit shift and, unless the value is vertical, zero-point energy. A member may never have been made. Each ion has the lowest form that any start reached. Other isomers weren't searched for, and may lie lower. The check that follows covers only the members that are marked as within it. On 16 measured thresholds of dissociative ionisation (of halomethanes, three hydrides and three carbonyls), ωB97M-V is off by a mean of 0.25 eV (2.1%), which passes the limit of 3% that was set beforehand, as do its trends."], "members": [{"member": "e⁻ + GaH2Et → GaHEt⁺ + H + 2 e⁻ (X = H)", "ωB97M-V": 9.69, "PBE0-D3(BJ)": 9.59, "r²SCAN-D4": 9.73, "B2GP-PLYP-D3(BJ)": 9.61, "CCSD(T)": 9.78}, {"member": "e⁻ + GaMe2Et → GaMeEt⁺ + CH3 + 2 e⁻ (X = Me)", "ωB97M-V": 9.04, "PBE0-D3(BJ)": 8.94, "r²SCAN-D4": 8.89, "B2GP-PLYP-D3(BJ)": 8.95, "CCSD(T)": 9.14}, {"member": "e⁻ + GaEtCl2 → GaEtCl⁺ + Cl + 2 e⁻ (X = Cl)", "ωB97M-V": 11.21, "PBE0-D3(BJ)": 11.17, "r²SCAN-D4": 11.27, "B2GP-PLYP-D3(BJ)": 11.16, "CCSD(T)": 11.28}], "agreement": {"margin": 0.05, "all methods": {"on_each_member's_sign": {"agree": 3, "disagree": 0}, "on_each_pair's_order": {"agree": 3, "disagree": 0}}, "PBE0-D3(BJ) against ωB97M-V": {"on_each_member's_sign": {"agree": 3, "disagree": 0}, "on_each_pair's_order": {"agree": 3, "disagree": 0}, "mean_difference": -0.08, "mean_absolute_difference_as_percent_of_the_mean_size": 0.8, "mean_absolute_difference_in_changes_between_members_as_percent_of_their_mean_size": 2.8}, "r²SCAN-D4 against ωB97M-V": {"on_each_member's_sign": {"agree": 3, "disagree": 0}, "on_each_pair's_order": {"agree": 3, "disagree": 0}, "mean_difference": -0.0167, "mean_absolute_difference_as_percent_of_the_mean_size": 0.8, "mean_absolute_difference_in_changes_between_members_as_percent_of_their_mean_size": 9.7}, "B2GP-PLYP-D3(BJ) against ωB97M-V": {"on_each_member's_sign": {"agree": 3, "disagree": 0}, "on_each_pair's_order": {"agree": 3, "disagree": 0}, "mean_difference": -0.0733, "mean_absolute_difference_as_percent_of_the_mean_size": 0.7, "mean_absolute_difference_in_changes_between_members_as_percent_of_their_mean_size": 1.8}, "CCSD(T) against ωB97M-V": {"on_each_member's_sign": {"agree": 3, "disagree": 0}, "on_each_pair's_order": {"agree": 3, "disagree": 0}, "mean_difference": 0.0867, "mean_absolute_difference_as_percent_of_the_mean_size": 0.9, "mean_absolute_difference_in_changes_between_members_as_percent_of_their_mean_size": 1.4}}}, {"quantity": "the threshold at 0 K of dissociative attachment, with the electron on what remains, in eV", "methods_and_checks": ["A threshold is the least energy that an electron has to bring for the parts at rest, with no barrier or resonance calculated, and a negative one means that the step gives out energy. Single points in PySCF, in a triple-zeta basis with diffuse functions (quadruple zeta for CCSD(T)), on ωB97X-D3(BJ) structures, with a shared spin–orbit shift and, unless the value is vertical, zero-point energy. A member may never have been made. Each ion has the lowest form that any start reached. Other isomers weren't searched for, and may lie lower. Thresholds of attachment aren't checked against measurements."], "members": [{"member": "e⁻ + GaH2Et → GaHEt⁻ + H (X = H)", "ωB97M-V": 2.32, "PBE0-D3(BJ)": 2.27, "r²SCAN-D4": 2.3, "B2GP-PLYP-D3(BJ)": 2.34, "CCSD(T)": 2.31}, {"member": "e⁻ + GaMe2Et → GaMeEt⁻ + CH3 (X = Me)", "ωB97M-V": 2.2, "PBE0-D3(BJ)": 2.19, "r²SCAN-D4": 2.04, "B2GP-PLYP-D3(BJ)": 2.19, "CCSD(T)": 2.17}, {"member": "e⁻ + GaEtCl2 → GaEtCl⁻ + Cl (X = Cl)", "ωB97M-V": 2.47, "PBE0-D3(BJ)": 2.55, "r²SCAN-D4": 2.59, "B2GP-PLYP-D3(BJ)": 2.53, "CCSD(T)": 2.48}], "agreement": {"margin": 0.05, "all methods": {"on_each_member's_sign": {"agree": 3, "disagree": 0}, "on_each_pair's_order": {"agree": 3, "disagree": 0}}, "PBE0-D3(BJ) against ωB97M-V": {"on_each_member's_sign": {"agree": 3, "disagree": 0}, "on_each_pair's_order": {"agree": 3, "disagree": 0}, "mean_difference": 0.00667, "mean_absolute_difference_as_percent_of_the_mean_size": 2.0, "mean_absolute_difference_in_changes_between_members_as_percent_of_their_mean_size": 48.1}, "r²SCAN-D4 against ωB97M-V": {"on_each_member's_sign": {"agree": 3, "disagree": 0}, "on_each_pair's_order": {"agree": 3, "disagree": 0}, "mean_difference": -0.02, "mean_absolute_difference_as_percent_of_the_mean_size": 4.3, "mean_absolute_difference_in_changes_between_members_as_percent_of_their_mean_size": 103.7}, "B2GP-PLYP-D3(BJ) against ωB97M-V": {"on_each_member's_sign": {"agree": 3, "disagree": 0}, "on_each_pair's_order": {"agree": 3, "disagree": 0}, "mean_difference": 0.0233, "mean_absolute_difference_as_percent_of_the_mean_size": 1.3, "mean_absolute_difference_in_changes_between_members_as_percent_of_their_mean_size": 25.9}, "CCSD(T) against ωB97M-V": {"on_each_member's_sign": {"agree": 3, "disagree": 0}, "on_each_pair's_order": {"agree": 3, "disagree": 0}, "mean_difference": -0.01, "mean_absolute_difference_as_percent_of_the_mean_size": 0.7, "mean_absolute_difference_in_changes_between_members_as_percent_of_their_mean_size": 14.8}}}]}